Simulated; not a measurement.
{"formula": "Sr2SnBi2", "space_group": "P4/mbm", "property": "band gap", "method": {"name": "HSE06, without phonons or spin–orbit coupling", "program": "dft", "known_error": "In our tests HSE06 closed several narrow gaps, of up to 0.3 eV, and an optical one of 0.75 eV. A zero can also be false where the real crystal has a lower symmetry."}, "values": {"band_gap_eV": 0.0, "band_gap_with_spin_orbit_eV": null}, "structure": {"cell": {"a": 8.453, "c": 4.784}, "sites": [["Sr", "4g", 0.1731, 0.6731, 0], ["Sn", "2b", 0, 0, 0.5], ["Bi", "4h", 0.3685, 0.8685, 0.5]], "relaxed_in": "r²SCAN+rVV10", "starting_structure": "a calculated one from the Alexandria database"}, "ground_state": {"method": "r²SCAN+rVV10", "program": "dft", "energy_above_hull_meV_per_atom": 86, "band_gap_eV": 0.0, "band_gap_with_spin_orbit_eV": 0.0, "magnetic_order": "none"}, "notes_on_the_results": {"notes": ["HSE06 with spin–orbit coupling wasn't run, since so plain a metal would have no gap with it either.", "The remaining notes are on the crystal's structure and ground state.", "Another structure of this formula, one from Alexandria in space group Immm, lies 47 meV per atom below the crystal."]}, "run_times": {"this_property": ["HSE06 single point with band energies (10 atoms, 54 k-points, bands at 10 k-points): 52 s on 16 vCPUs (Intel Xeon)."]}}